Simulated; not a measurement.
{"formula": "Sr2Zn4SnSi3", "space_group": "P-4m2", "property": "plasma frequency and Fermi velocity", "method": {"name": "r²SCAN", "program": "The DFT code and BoltzTraP2 26.3.1", "known_error": "In our tests on 28 metals, its plasma frequencies missed the measured ones by 13% in the median and were mostly too high, most of all in the magnets Fe and FeSn, at 1.7 and 2.6 times the measured."}, "notes": ["BoltzTraP2 interpolated the bands from 11836 irreducible k-points. The sums over the Fermi surface are at 300 K, without spin–orbit coupling. The plasma frequency is Drude's, unscreened. All electrons are taken to have one mean free path λ, which isn't calculated. Correlations that make electrons heavier are left out."], "structure": {"cell": {"a": 4.371, "c": 10.637}, "sites": [["Sr", "2g", 0, 0.5, 0.238], ["Zn", "1a", 0, 0, 0], ["Zn", "1b", 0.5, 0.5, 0], ["Zn", "2g", 0, 0.5, 0.6456], ["Sn", "1c", 0.5, 0.5, 0.5], ["Si", "1d", 0, 0, 0.5], ["Si", "2g", 0, 0.5, 0.8727]], "relaxed_in": "r²SCAN", "starting_structure": "a calculated one from the Alexandria database"}, "values": {"plasma_frequency_eV": 4.42, "rms_fermi_velocity_1e5_m_per_s": 9.42, "resistivity_times_mean_free_path_1e-16_ohm_m2": 26.1, "lowest_plasma_frequency_eV": 1.24, "highest_plasma_frequency_eV": 5.34, "resistivity_times_mean_free_path_along_best_axis_1e-16_ohm_m2": 18.2, "resistivity_times_mean_free_path_along_worst_axis_1e-16_ohm_m2": 201}, "ground_state": {"method": "r²SCAN", "program": "dft", "energy_above_hull_meV_per_atom": 50, "magnetic_order": "none"}, "notes_on_the_results": {"notes": ["The plasma frequency is 5.34 eV in the ab plane and 1.24 along c, with a root mean square of 4.42. On their own k-mesh, these sums have 0.17 states per eV and atom at the Fermi level.", "The resistivity times λ is 18.2 × 10⁻¹⁶ Ω m² in the ab plane and 201 along c, with a harmonic mean of 26.1."]}, "run_times": {"this_property": ["r²SCAN single point with band energies (10 atoms, 256 k-points, bands at 50 k-points): 24 s on 4 vCPUs (AMD EPYC).", "r²SCAN single point with band energies, 17 runs (10 atoms, 256 k-points): from 14 s (bands at 105 k-points) to 70 s (bands at 2,367 k-points) on 16 vCPUs (AMD EPYC), summing to 11 min.", "BoltzTraP2, band interpolation and Boltzmann transport, 5 runs (10 atoms, 4 bands): from 4 s (50 irreducible k-points) to 21 s (1,650 irreducible k-points) on 4 vCPUs (Intel Xeon), summing to 46 s.", "BoltzTraP2, band interpolation and Boltzmann transport, 2 runs (10 atoms, 4 bands): 1.7 min (4,356 irreducible k-points) and 16 min (11,836 irreducible k-points) on 32 vCPUs (AMD EPYC).", "Together these used 12 vCPU-hours."]}}